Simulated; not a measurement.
{"title": "Selective deposition: the packing of a layer of EtSH [ethanethiol] on bare Cu(111)", "series": [{"series": "Selective deposition: a layer of EtSH [ethanethiol] on each surface", "what_changes": "the surface"}, {"series": "Selective deposition: a layer of each inhibitor on bare Cu(111)", "what_changes": "the inhibitor"}], "layer": "a layer of C₂H₅S from EtSH, held by S–Cu bonds", "equation": "EtSH → C₂H₅S* + ½ H₂", "notation": "A star marks what is bound to the surface.", "method": {"slab": "The slab was cut from the bulk crystal, with 4 atomic layers. The lowest 2 are held at the bulk's places. Its pattern was then repeated in a wider cell. For this record DFT relaxed all but the 54 held atoms of the slab's 108 (Cu₁₀₈), in a periodic cell of 13.08 by 13.08 Å at 120° (1.48 nm²) that is 25 Å high.", "dft": "Plane-wave PAW DFT, with a cutoff of 510 eV (around which the plane waves fade out), a 2×2 mesh of k-points shifted from Γ by 0.5 and 0.5 of a step, Gaussian smearing of 0.2 eV and a dipole correction. Each gas is one molecule in a box, at the same cutoff. Structures were converged on r²SCAN+rVV10's own forces, nearly always to 0.04 eV/Å, and to 0.1 unless a doubt says otherwise, by our optimiser, in which a learned potential only chooses the next point. Each energy is then a single point with a search for lower electronic states, magnetic ones included. The values in optB88-vdW, rev-vdW-DF2 and RPBE are such single points on r²SCAN+rVV10's structures, and not those methods' own minima or saddles. RPBE has no dispersion term, so can put a state that dispersion binds, as it does a large adsorbed molecule, far too high.", "form": "Its form is the product of a first reaction on the clean face: scission of its S–H bond. Our rule on r²SCAN+rVV10's rates picked it as the likeliest to last, of the forms that were calculated. The hydrogen that it leaves on the face is taken to go as H₂, with no barrier calculated. The fragment may well go on to lose more, which this layer leaves out.", "search": "Molecules were added one at a time, from 981 starts in all, which the potential PET-MAD (PET-MAD-S 1.6, learned from r²SCAN without spin), with D3(BJ) added, relaxed and ranked. The molecules could change their sites, and evenly spaced starts were tried too. The best were also annealed from 450 K with a second learned potential. At each listed coverage DFT took a few steps from the best few of each search, and relaxed the lowest. A lower packing may exist."}, "known_errors": ["This method's transition states missed our check against measurements: r²SCAN+rVV10 put 18 of 19, mostly of small molecules on silicon and metals, lower against the gas than experiments do, and was off by 0.38 eV on average (76% of their mean size, or 3.7 decades in a rate at 250 °C), and rev-vdW-DF2 by 0.30 eV (59%). A second check judged r²SCAN+rVV10's mean errors by pass marks that we fixed beforehand. Its measurements are mostly of small molecules, and its desorptions mostly of weakly bound ones, near 200 K. The 55 free-energy barriers to desorption from metals were 22% off, mostly too high, which passes, but is no better than guessing one value for all (rev-vdW-DF2 was 30% off, mostly too low, and misses). Without Au and Ag r²SCAN+rVV10's error is 32%, which would miss. The 31 on bare oxides and graphite were 18% off, which passes (rev-vdW-DF2 was 29% off, and misses). The 20 prefactors of desorption were 1.5 decades off, mostly too high, which only just passes, but is no better than guessing one value for all. The 16 free-energy barriers to a first reaction on metals were 26% off, mostly too low, which misses (rev-vdW-DF2 was 26% off, mostly too low, and misses). The 14 free-energy barriers to a layer's decomposition on metals were 51% off, mostly too high, which misses, and is no better than guessing one value for all (rev-vdW-DF2 was 50% off, and misses). The worst was four times too high, in a perfect layer that left its fragments no free site, and 3 more layers gave no value. The 10 chances that a precursor reacts at a collision were 4.2 decades off, too high in 8, which misses, and is no better than guessing one value for all (rev-vdW-DF2 was 4.0 decades off, too high in 8, and misses). About half of those references are our estimates from the dose that saturates a face, whereas the calculation is for its best site. The 12 chances that H₂ or CH₄ reacts at a collision with a metal were 1.6 decades off, too high in 12, which passes (rev-vdW-DF2 was 1.0 decades off, too high in 10, and passes). The 43 full layers' densities were 27% off, which misses. On metals the outcome was right for 42 of 43 molecules that react on heating, and 18 of 27 that leave whole, which misses. Another 5 of its slowest cases hadn't ended. No rate was checked for a precursor of Mo, Ru or Hf, on a native oxide, or for any precursor on a layer.", "Of 30 random early layers that were searched again, twice as hard and from another seed, 28 (nine on conductors) were compared in r²SCAN+rVV10, as the other two had since been given another form. The full layer's count changed in 10 (36%), by one molecule in seven and by two in three, so its density is rough. At the same coverage the mean energy of adding moved by 0.05 eV on average (4% of its mean size), either way. The first molecule's moved by over 0.1 eV in five, and by 0.69 eV (32%) at most.", "Every molecule takes one form, that of the first on the clean face, and counts only if it lies about as close to the face as that. Later reactions, such as further bonds to the face or cross-links, are left out, as are the barriers to adding each molecule. The cell holds a whole number of molecules, so the density comes in steps of 0.67 per nm². A real layer has disorder and gaps that so small a cell can't show.", "Energies are electronic ones, extrapolated to no smearing, with no zero-point, thermal or entropy terms and no spin–orbit coupling. They hold for this slab and coverage, and the slab's size wasn't varied for this case.", "These are calculated steps on ideal slabs, and no forecast of whether or where a film grows, even where the methods agree. A rule that we built on such steps called 22 of 50 published cases of selective deposition rightly (44%), where always saying “no selectivity” gets 25."], "coverages": {"about": "An energy of adding is the equation's, for each molecule that was added since the row before, and is negative where that is favourable. Heights are those of each molecule's top atom above the clean face's four highest heavy atoms. The hidden share and the widest opening (a circle's diameter) are of the molecules' van der Waals spheres, seen from straight above. The spacing is the mean distance to the nearest molecule's foot. Charges are Bader's, for each molecule's largest fragment. All but the energies are r²SCAN+rVV10's.", "in_order": [{"molecules": 0, "per_nm2": 0.0, "dipole_e_Å": 0.01, "work_function_eV": 4.94}, {"molecules": 1, "per_nm2": 0.7, "energy_of_adding_eV": {"r²SCAN+rVV10": -1.36, "rev-vdW-DF2": -1.1, "optB88-vdW": -1.13, "RPBE": -0.32}, "bonds_to_the_face": {"S–Cu": {"for_each_molecule": 3.0, "mean_Å": 2.38}}, "heights_Å": [4.2], "spacing_Å": 13.1, "hidden_share": 0.15, "widest_opening_Å": 9.9, "charge_e": -0.35, "dipole_e_Å": 0.34, "work_function_eV": 4.55}, {"molecules": 2, "per_nm2": 1.3, "bonds_to_the_face": {"S–Cu": {"for_each_molecule": 2.5, "mean_Å": 2.33}}, "heights_Å": [4.2, 4.3], "spacing_Å": 4.5, "hidden_share": 0.3, "widest_opening_Å": 7.5, "charge_e": -0.36, "dipole_e_Å": 0.55, "work_function_eV": 4.29}, {"molecules": 3, "per_nm2": 2.0, "bonds_to_the_face": {"S–Cu": {"for_each_molecule": 2.3, "mean_Å": 2.32}}, "heights_Å": [4.1, 4.1, 4.2], "spacing_Å": 4.4, "hidden_share": 0.45, "widest_opening_Å": 7.6, "charge_e": -0.37, "dipole_e_Å": 0.7, "work_function_eV": 4.12}, {"molecules": 4, "per_nm2": 2.7, "bonds_to_the_face": {"S–Cu": {"for_each_molecule": 2.5, "mean_Å": 2.29}}, "heights_Å": [4.1, 4.2, 4.2, 4.2], "spacing_Å": 4.6, "hidden_share": 0.59, "widest_opening_Å": 6.2, "charge_e": -0.39, "dipole_e_Å": 1.0, "work_function_eV": 3.74}, {"molecules": 5, "per_nm2": 3.4, "bonds_to_the_face": {"S–Cu": {"for_each_molecule": 2.0, "mean_Å": 2.25}}, "heights_Å": [4.0, 4.0, 4.1, 4.2, 4.3], "spacing_Å": 4.6, "hidden_share": 0.75, "widest_opening_Å": 3.0, "charge_e": -0.38, "dipole_e_Å": 0.96, "work_function_eV": 3.77}, {"molecules": 6, "per_nm2": 4.0, "bonds_to_the_face": {"S–Cu": {"for_each_molecule": 2.0, "mean_Å": 2.26}}, "heights_Å": [4.0, 4.1, 4.1, 4.6, 4.6, 4.6], "spacing_Å": 4.4, "hidden_share": 0.87, "widest_opening_Å": 1.3, "charge_e": -0.38, "dipole_e_Å": 1.02, "work_function_eV": 3.7}, {"molecules": 7, "per_nm2": 4.7, "bonds_to_the_face": {"S–Cu": {"for_each_molecule": 2.6, "mean_Å": 2.31}}, "heights_Å": [4.0, 4.0, 4.8, 4.9, 4.9, 5.1, 5.3], "spacing_Å": 4.1, "hidden_share": 0.91, "widest_opening_Å": 1.3, "charge_e": -0.39, "dipole_e_Å": 1.21, "work_function_eV": 3.46}, {"molecules": 8, "per_nm2": 5.4, "bonds_to_the_face": {"S–Cu": {"for_each_molecule": 2.9, "mean_Å": 2.31}}, "heights_Å": [5.0, 5.2, 5.3, 5.3, 5.3, 5.3, 5.4, 5.4], "spacing_Å": 4.0, "hidden_share": 0.89, "widest_opening_Å": 2.8, "charge_e": -0.4, "dipole_e_Å": 1.36, "work_function_eV": 3.28}, {"molecules": 9, "per_nm2": 6.1, "is": "the full layer", "bonds_to_the_face": {"S–Cu": {"for_each_molecule": 3.0, "mean_Å": 2.32}}, "heights_Å": [5.3, 5.3, 5.3, 5.3, 5.3, 5.3, 5.3, 5.3, 5.3], "spacing_Å": 3.9, "hidden_share": 0.97, "widest_opening_Å": 0.5, "charge_e": -0.41, "dipole_e_Å": 1.45, "work_function_eV": 3.17}, {"molecules": 10, "per_nm2": 6.7, "is": "one more than the full layer", "bonds_to_the_face": {"S–Cu": {"for_each_molecule": 2.8, "mean_Å": 2.32}}, "heights_Å": [4.9, 5.3, 5.3, 5.3, 5.3, 5.4, 5.4, 5.4, 5.4, 5.5], "spacing_Å": 3.5, "hidden_share": 0.99, "widest_opening_Å": 0.5, "charge_e": -0.4, "dipole_e_Å": 1.43, "work_function_eV": 3.18}]}, "full_layer": {"criterion": "By our own criterion the layer is full once further molecules would each gain over 1.0 eV less than the first, on average. That is, roughly and within bounds of our own, how much more weakly a molecule could bind and still be taken up and stay at 200 °C.", "molecules": 9, "per_nm2": 6.1, "count_by_each_method_among_the_listed_coverages": {"r²SCAN+rVV10": 9, "rev-vdW-DF2": 9, "optB88-vdW": 9, "RPBE": 9}}, "values": [{"quantity": "the energy of adding the first molecule", "eV": {"r²SCAN+rVV10": -1.36, "rev-vdW-DF2": -1.1, "optB88-vdW": -1.13, "RPBE": -0.32}, "agreement": "The slab's 3 methods with dispersion agree on the sign, and span 0.26 eV, or 19% of r²SCAN+rVV10's value. RPBE, without dispersion, has the same sign as r²SCAN+rVV10."}, {"quantity": "the mean energy of adding a molecule, up to the full layer", "eV": {"r²SCAN+rVV10": -1.39, "rev-vdW-DF2": -1.13, "optB88-vdW": -1.17, "RPBE": -0.12}, "agreement": "The slab's 3 methods with dispersion agree on the sign, and span 0.26 eV, or 19% of r²SCAN+rVV10's value. RPBE, without dispersion, has the same sign as r²SCAN+rVV10."}], "notes": ["On a 3×3 mesh of k-points, r²SCAN+rVV10 moves the first molecule's energy by -0.02 eV (2%).", "On a 3×3 mesh of k-points, r²SCAN+rVV10 moves the full layer's mean energy by -0.01 eV (0%)."], "structure": {"about": "The full layer as r²SCAN+rVV10 relaxed it, in Å, without the hydrogens on carbon. The vacuum lies along +z.", "cell_in_the_plane": [[13.08, 0.0], [-6.54, 11.33]], "molecules": ["C -0.14 9.37 16.64; C 0.21 8.78 15.29; S -0.11 10.02 13.95", "C 1.84 5.28 16.65; C 2.59 5.23 15.33; S 1.40 5.09 13.92", "C 4.02 9.06 16.65; C 4.77 9.02 15.33; S 3.59 8.86 13.92", "C 6.33 5.42 16.64; C 7.02 5.43 15.29; S 5.79 5.11 13.94", "C 8.52 9.20 16.64; C 9.20 9.21 15.29; S 7.97 8.89 13.94", "C -0.34 1.51 16.65; C 0.41 1.46 15.33; S -0.77 1.31 13.92", "C -2.33 5.59 16.64; C -1.97 5.00 15.29; S -2.29 6.25 13.95", "C 4.16 1.64 16.64; C 4.84 1.66 15.29; S 3.61 1.34 13.94", "C 8.57 1.81 16.64; C 8.93 1.23 15.29; S 8.61 2.47 13.95"], "atoms_of_the_face_that_they_are_bonded_to": "Cu -1.43 5.07 12.14; Cu -1.43 2.61 12.16; Cu 0.74 3.76 12.14; Cu 2.91 5.04 12.14; Cu 0.73 1.27 12.14; Cu 2.91 2.56 12.16; Cu 5.09 3.72 12.14; Cu 7.25 4.99 12.14; Cu -5.81 10.12 12.16; Cu 2.91 -0.05 12.14; Cu 5.07 1.22 12.14; Cu 7.22 2.46 12.16; Cu 9.47 3.77 12.14; Cu -3.65 8.77 12.14; Cu -1.50 10.01 12.16; Cu 7.29 0.00 12.14; Cu 9.47 1.30 12.14; Cu -3.68 6.23 12.16; Cu -1.43 7.55 12.14; Cu 0.75 8.85 12.14; Cu 2.93 10.16 12.16; Cu 11.65 -0.02 12.14; Cu 0.75 6.39 12.16; Cu 2.92 7.53 12.14; Cu 5.09 8.82 12.14; Cu 5.09 6.34 12.16; Cu 7.27 7.50 12.14"}, "run_times": ["search for a layer's packing with the learned potential PET-MAD and D3(BJ), 11 runs (116 to 196 atoms): 336 to 1,254 s each on 32 vCPUs (AMD EPYC, Intel Xeon).", "r²SCAN+rVV10 relaxation, with the learned potential PET-MAD choosing the steps, 3 runs (108 to 172 atoms): 65 to 380 s each on 16 vCPUs (AMD EPYC).", "r²SCAN+rVV10 single point, with a search for lower electronic states, 13 runs (108 to 188 atoms): 774 to 1,473 s each on 16 vCPUs (AMD EPYC, Intel Xeon).", "anneals by molecular dynamics, and relaxations with a learned potential, and not DFT, 10 runs (116 to 188 atoms): 123 to 212 s each on one shared H100.", "r²SCAN+rVV10 start of a relaxation, with the learned potential PET-MAD choosing the steps, 50 runs (116 to 188 atoms): 139 to 977 s each on 16 vCPUs (AMD EPYC, Intel Xeon).", "r²SCAN+rVV10 relaxation of a molecule in the DFT code, with the learned potential PET-MAD choosing the steps, 2 runs (2 to 9 atoms): 13 to 22 s each on 8 vCPUs (AMD EPYC).", "r²SCAN+rVV10 single point of a molecule in the DFT code, with a search for lower electronic states, 2 runs (2 to 9 atoms): 14 to 33 s each on 8 vCPUs (AMD EPYC).", "search for a layer's weakest molecule with the learned potential PET-MAD and D3(BJ) (180 atoms): 112 s on 16 vCPUs (AMD EPYC).", "rev-vdW-DF2 single point, with a search for lower electronic states, 11 runs (108 to 188 atoms): 336 to 764 s each on 16 vCPUs (AMD EPYC, Intel Xeon).", "optB88-vdW single point, with a search for lower electronic states, 11 runs (108 to 188 atoms): 463 to 894 s each on 16 vCPUs (AMD EPYC, Intel Xeon).", "RPBE single point, with a search for lower electronic states, 11 runs (108 to 188 atoms): 483 to 879 s each on 16 vCPUs (AMD EPYC, Intel Xeon).", "rev-vdW-DF2 single point of a molecule in the DFT code, with a search for lower electronic states, 2 runs (2 to 9 atoms): 14 to 22 s each on 8 vCPUs (AMD EPYC).", "optB88-vdW single point of a molecule in the DFT code, with a search for lower electronic states, 2 runs (2 to 9 atoms): 14 to 24 s each on 8 vCPUs (AMD EPYC).", "RPBE single point of a molecule in the DFT code, with a search for lower electronic states, 2 runs (2 to 9 atoms): 7 to 13 s each on 8 vCPUs (AMD EPYC).", "r²SCAN+rVV10 single point, with a search for lower electronic states, 3 runs (108 to 180 atoms): 589 to 1,311 s each on 32 vCPUs (AMD EPYC, Intel Xeon)."]}